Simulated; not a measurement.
{"property": "adsorption energy beyond DFT", "adsorbate": "CO", "adsorbate_name": "carbon monoxide", "adsorbate_formula": "CO", "surface": "Mo(110), with half a layer of O in threefold hollows (2×1)", "series": ["Adsorption of light diatomic gases on Mo(110), with half a layer of O in threefold hollows (2×1), changing the molecule", "Adsorption of CO on metals with adsorbed O, changing the metal, with its usual cover of O", "Adsorption of CO on the metals, nitrides and oxides that meet in selective deposition, changing the surface"], "definition": "The energy of the slab with one adsorbate, less those of the relaxed clean slab and the free adsorbate, so that a negative one means binding. It has no zero-point, thermal or spin–orbit term.", "slab": "The slab was cut from the bulk crystal, with 4 atomic layers. The lowest 2 are held at the bulk's places. Its cell has 64 Mo and 8 O, and one adsorbate on one side, which is 0.89 per nm².", "structures": "A value beyond DFT is from single points on r²SCAN+rVV10's lattice and structures, and not at its own minimum. The structure with the adsorbate is the lowest found in which it stays whole, from poses that learned potentials proposed. Its C is bonded to 2 Mo of the surface.", "methods": {"RPA": "Exact exchange and the RPA's correlation on PBEsol's orbitals, with PAW, cutoffs of 570 eV for the orbitals and 200 eV for the response, and the DFT code's own corrections for that cutoff and for the mesh. It takes the whole slab, without spin, in a cell 22 Å high, with a shifted 2×2 mesh, and the free adsorbate in a box. The slab has Fermi–Dirac smearing of 0.1 eV.", "the functionals": "Plane-wave PAW DFT, with a dipole correction and Gaussian smearing of 0.2 eV, extrapolated to none. r²SCAN+rVV10 relaxed the slabs at a cutoff of 570 eV with a Γ-centred 3×3 mesh. rev-vdW-DF2, vdW-DF2 and RPBE each relaxed the lowest structure and its references again, with no search of its own (so a looser form may be lower in it) and with the slab scaled to its own lattice, at 510 eV (570 for vdW-DF2). The free adsorbate is in a box, at Γ with 0.01 eV of smearing. The DFT code's cutoffs are the middle of a smooth edge, and its single points have its search for lower electronic states. The slab's runs have no spin."}, "known_errors": {"beyond DFT": "This sort of face and adsorbate is unchecked against measurements. Against 14 measured energies of H, O, I, CH₃, CO and NO on late transition metals, RPA erred by 0.12 eV (6%) on average, which met our marks; r²SCAN+rVV10 erred by 0.54 eV (27%) in the same cases. In tests of convergence alone, a finer mesh or a higher response cutoff moved the RPA by 0.01 eV (1%) on average.", "the functionals": "This sort of face wasn't checked against measurements. On others r²SCAN+rVV10 mostly bound small adsorbates too strongly, with mean errors of 23% for atoms, radicals and CO on bare metals, 31% for other molecules there and 41% on bare conducting compounds. Against the RPA on its own structures, on Cu, Ru, Mo and TiN, r²SCAN+rVV10 bound molecules more strongly by 0.42 eV on average (44%, in 38 cases), and atoms and radicals by 0.45 eV (12%, in 17). rev-vdW-DF2 did so by 21% and 13%. In 70 random cases, two searches that were at least as thorough as this one differed by over 0.05 eV in five (by up to 1.2 eV, or about 50%), and in a sixth only one of them found a minimum with the molecule whole. So a lower structure is missed in a few per cent or more. In 25 cases, 1.3 to 2 times the area moved the energy by 0.02 eV on average (1%), and 0.19 at most. On ten metallic faces two more held layers moved CO's and O's energies by 0.06 eV on average (2%), and by 0.13 at most."}, "notes": ["The pattern of O is borrowed from W(110)."], "adsorption_energy_eV": {"RPA": -0.71, "r²SCAN+rVV10": -1.37, "rev-vdW-DF2": -1.27, "vdW-DF2": -0.83, "RPBE": -0.84}, "agreement": "All the methods agree on the sign.", "structure": {"about": "In Å, from the slab's nearest atom, with z along the outward normal.", "cell_ang": [[10.891, 0.0, 0.0], [-3.63, 10.268, 0.0], [0.0, 0.0, 25.0]], "adsorbate": ["C -1.00 0.52 1.67", "O -1.40 0.78 2.72"], "nearest_atoms_of_the_slab": ["Mo 0.00 0.00 0.00", "Mo -2.65 -0.14 -0.15", "O 1.59 0.85 1.07", "Mo -0.90 2.56 -0.18", "O -4.04 0.83 1.01", "O -3.13 -1.77 1.01", "O 0.54 3.39 1.01", "Mo -3.50 2.45 -0.11", "Mo -1.67 -2.69 -0.09", "Mo 1.96 2.44 -0.12"]}, "run_times": ["the RPA on PBEsol's orbitals, in the DFT code, 2 runs (72 to 74 atoms): 186 to 188 s each on one H200.", "the RPA on PBEsol's orbitals, for the free adsorbate, in the DFT code (2 atoms): 14 s on one H200."]}